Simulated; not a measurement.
{"material": "amorphous Hf₅₉Al₄₁ oxide", "nominal_atomic_percent": {"Al": 14.67, "Hf": 21.11, "O": 64.22}, "how_its_cells_were_made": "The learned potential PET-MAD-S 1.6 cooled 6 melts of about 100 atoms (starting temperature 4300 to 4500 K) at 94 to 98 K/ps, with its pressure corrected to DFT's, to 45% of their starting temperature, and then to 300 K in a few ps. VASP, in r²SCAN+rVV10 without spin, then relaxed each glass's atoms and volume at 0 K. Springs kept the hot anions from pairing. So fast a quench leaves more disorder than a real glass has, and the composition may really crystallise or unmix.", "cell": "Number 1 of 6. One cell's values scatter about the glass's.", "atoms_in_the_cell": {"Al": 14, "Hf": 21, "O": 63}, "structure": {"method": "A learned potential's quench, last relaxed in r²SCAN+rVV10 by our DFT code.", "cubic_cell_side_angstrom": 10.307, "positions_angstrom": {"Al": [[5.44, 0.36, 8.75], [0.21, 9.81, 6.27], [1.06, 8.06, 9.19], [2.43, 0.5, 8.64], [3.22, 6.8, 0.52], [2.99, 9.16, 6.71], [5.11, 0.31, 1.63], [9.84, 5.25, 9.12], [0.4, 2.99, 0.48], [3.69, 1.51, 4.17], [9.09, 3.68, 2.84], [0.85, 1.19, 3.34], [2.24, 5.95, 7.81], [3.03, 1.51, 0.8]], "Hf": [[7.77, 1.82, 0.5], [7.62, 6.3, 4.3], [3.91, 3.74, 9.18], [8.12, 9.26, 8.11], [1.93, 3.51, 5.87], [5.29, 7.21, 8.07], [8.68, 1.59, 5.06], [6.02, 3.52, 2.64], [7.98, 9.01, 2.76], [0.13, 6.96, 5.44], [4.49, 5.74, 5.18], [5.51, 2.16, 6.42], [10.3, 6.55, 1.83], [2.45, 8.59, 3.49], [7.18, 4.88, 7.09], [5.67, 9.57, 5.15], [7.04, 5.92, 0.01], [0.1, 10.08, 0.74], [9.38, 2.45, 8.0], [2.74, 4.16, 2.55], [5.23, 7.31, 2.34]], "O": [[3.08, 5.64, 9.47], [2.67, 4.0, 7.65], [6.03, 9.26, 2.05], [3.83, 6.13, 6.96], [9.14, 5.36, 3.14], [5.7, 5.07, 8.62], [1.18, 6.97, 3.49], [3.48, 9.97, 4.8], [1.23, 5.51, 6.23], [8.41, 4.26, 8.59], [3.65, 3.24, 0.91], [7.32, 0.79, 9.18], [7.24, 6.97, 1.81], [3.56, 2.25, 5.92], [0.53, 6.48, 8.43], [2.52, 2.03, 9.43], [0.41, 3.75, 9.19], [7.61, 3.21, 3.78], [4.32, 3.12, 3.4], [1.74, 9.76, 9.9], [1.11, 9.87, 2.62], [2.51, 7.92, 8.09], [7.71, 2.76, 6.62], [3.63, 0.8, 2.41], [5.87, 5.48, 3.47], [9.56, 8.39, 1.59], [9.05, 3.2, 1.17], [9.69, 8.96, 9.34], [5.65, 4.09, 5.91], [7.72, 0.01, 4.32], [4.5, 0.53, 0.03], [6.14, 8.97, 8.74], [3.69, 5.74, 1.91], [6.52, 8.03, 4.05], [4.05, 7.39, 4.08], [9.78, 1.49, 9.82], [4.68, 8.44, 6.49], [0.11, 2.77, 6.37], [9.43, 8.4, 6.65], [3.48, 8.26, 1.72], [1.55, 0.05, 7.22], [1.24, 1.69, 1.42], [5.16, 6.98, 0.12], [6.61, 4.12, 0.8], [7.41, 6.86, 8.44], [2.05, 2.31, 3.97], [8.71, 5.63, 5.86], [9.01, 7.71, 4.05], [9.11, 5.9, 0.26], [9.13, 0.55, 7.07], [6.24, 1.67, 1.77], [9.87, 2.37, 3.58], [3.91, 0.05, 7.84], [5.46, 1.2, 4.56], [1.54, 8.47, 5.57], [0.05, 0.41, 4.8], [5.23, 2.3, 8.41], [2.84, 4.79, 4.5], [6.3, 6.49, 6.11], [8.59, 0.39, 1.62], [0.94, 4.42, 1.63], [6.42, 0.24, 6.76], [1.43, 7.21, 0.49]]}}, "density": {"method": "The volume that VASP's r²SCAN+rVV10 gave after the learned potential's quench.", "known_error": "It was 4% from the measured density (root mean square) in 45 oxide glasses and dense films.", "g_per_cm3": 7.79}, "thermal_conductivity": {"method": "Calculated by the harmonic theory of Allen and Feldman, in r²SCAN+rVV10 without spin, by our plane-wave PAW DFT code. That relaxed the cell's atoms again at its volume, to 0.003 eV/Å, and found its force constants by perturbation theory, at 500 eV and Γ. They were interpolated to 4×4×4 wavevectors, with the long-ranged forces of the Born charges. A mode's diffusivity sums its couplings to the others by the heat flux, and we gave that sum's delta function a Gaussian's standard deviation of 1.3 meV, which is four spacings of the lower half of the modes. The modes have Bose–Einstein statistics, and the structure is frozen at every temperature. Anharmonicity, the long free paths of sound waves, any electrons' heat and a film's interfaces are left out.", "known_error": "It usually reads low, and it failed its check on films. For about 55 bulk oxide glasses at room temperature, it gave a median 0.8 of the measured value, and 0.65 to 1.1 for eight in ten. About a quarter of those were measured as diffusivities, which we multiplied by our own heat capacities. For 19 oxide and nitride films the median was 0.8 too, but that range was 0.5 to 1.6, and it predicted the changes between one laboratory's films no better than assuming none. In–Zn and In–Ga–Zn oxides read 0.45 to 0.75, and no oxide of Hf or Zr could be checked. Other temperatures are nearly unchecked, and the cold values can be much lower still, as Si₃N₄'s was at 100 K.", "at_300_k_w_per_m_k": 0.963, "along_x_y_and_z_at_300_k_w_per_m_k": [0.97, 0.922, 0.997], "by_temperature_w_per_m_k": {"100 K": 0.407, "150 K": 0.604, "200 K": 0.761, "250 K": 0.878, "300 K": 0.963, "400 K": 1.07, "500 K": 1.13, "600 K": 1.17}}, "dielectric_response": {"method": "Perturbation theory in r²SCAN+rVV10 by our DFT code, on a shifted 2×2×2 mesh, with the ions' part from the harmonic modes at Γ. One soft mode can dominate that part in a cell.", "known_error": "These weren't themselves checked against measurements. In 356 oxide cells both constants were a median 2% above those of a method in VASP, whose static constant erred by about 25% against measured oxides. That one was 1.6 to 1.8 times too high for five of nine films with much La or Zr, and only 0.4 to 0.6 of the four highest measured constants, those of Nb₂O₅, SrTa₂O₆, LaLuO₃ and a bismuth borate.", "electronic_dielectric_constant": 4.02, "static_dielectric_constant": 21.2, "mean_born_charges_e": {"Al": 3.01, "Hf": 4.9, "O": -2.3}}, "run_times": ["r²SCAN+rVV10 relaxation, perturbation theory with a field and Allen–Feldman sums in our DFT code (98 atoms): 599 s on 16 vCPUs (AMD EPYC)."]}